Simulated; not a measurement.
{"material": "amorphous SiO₂/largely crystalline HfO₂ with an oxide layer of 75% Pb and 25% Sc", "family": "dipole layers between amorphous silica and largely crystalline hafnia", "design": {"dopant": "Sc", "codopant": "Pb", "share": 75}, "added_cations_1e14_per_cm2": {"Pb": 5.44, "Sc": 1.81}, "method": "Learned potentials made this structure. NEP89 quenched the two films, and PET-MAD relaxed them, and then, with every mass set to 25 u, melted the middle of the stack at 5000 K, held it at 3200 K for 4.5 ps, cooled it to 1400 K in 9 ps and then to 100 K, and relaxed it. r²SCAN at 500 eV (PAW, Γ point, dipole correction) then relaxed it for up to 12 steps, towards 0.12 eV/Å. Atoms tagged 0 stayed where the potentials put them, and those tagged 2 moved as one body. The undoped stacks' and crystalline oxides' values were calculated beforehand in the DFT code, with the same PAW files. A threshold shift is the vacuum step of a blank, which is the same stack with a layer of HfO₂, less this stack's.", "check_against_measurements": "This method missed its check: for six elements, differences between mean shifts were 0.32 V off, where 0.25 was allowed and predicting no change gives 0.44. That supports a large change's direction, and not its size. The other quantities are unchecked. No measured shift was compared for Pb. Measured with Sc alone, in other stacks: −0.05 V for a whole film of its oxide, with fixed charge taken out (Adachi et al., ECS Transactions 11(4), 157, 2007).", "limits": "There is no silicon channel, gate metal or fixed charge, and the layer was put at the interface by hand. The potentials have no explicit long-range electrostatics. PET-MAD's energies favour large dipoles more than r²SCAN's do, so it probably exaggerates differences between layers. The slab's free faces can set its gap. The melt's height is fixed by an assumed volume for each oxide, which the added thickness mostly repeats.", "note": "This is one small glass. Its step scatters from glass to glass by 0.6 to 1.2 V, depending on the layer, so only the mean of many is a prediction. A state's shares are as the DFT code divides it among the atoms, and another division would give other shares.", "zero_of_the_shifts": "The blank only adds HfO₂ to HfO₂, which should shift nothing, yet its vacuum step lies 0.26 ± 0.05 V from that of the stack with no layer, for an unknown cause. So the zero of these shifts is unsure by about that much, and those from the blank were mostly more negative than the measured ones.", "threshold_shift_of_all_cells_V": {"mean": -0.781, "standard_error": 0.069, "cells": 127, "mean_from_the_stack_with_no_layer": -0.507}, "r2SCAN": {"vacuum_step_hafnia_less_silica_eV": -1.223, "slab_gap_eV": 3.396, "highest_filled_state_shares": {"Si": 0.03, "O": 0.74, "Hf": 0.0, "Pb": 0.22, "Sc": 0.01}, "lowest_empty_state_shares": {"Si": 0.05, "O": 0.43, "Hf": 0.02, "Pb": 0.47, "Sc": 0.03}, "threshold_shift_V": -0.919, "largest_force_left_eV_per_angstrom": 0.107, "dopants": {"Pb": {"effective_coordination_number": 3.06, "oxygen_bond_angstrom": 2.333, "share_of_its_oxygens_on_Si": 0.76, "share_of_its_oxygens_on_Hf": 0.35}, "Sc": {"effective_coordination_number": 4.38, "oxygen_bond_angstrom": 2.041, "share_of_its_oxygens_on_Si": 0.6, "share_of_its_oxygens_on_Hf": 0.5}}, "Si_O_Si_bridges": 38, "oxygens_on_one_Si": 20, "O_O_bonds": 0}, "structure_from_the_learned_potentials": {"cell_angstrom": [10.5, 10.5, 29.0], "elements": "Si Si O O O Si O Si Si O O Si O O Si O O O O O O Si O O Si Si Si Si O O O Si O O O O Si O Si O O O O O Si O O O Si O O Si O Si O O Si O O O Si O Si O O O O O Si O Si O Hf O Hf O O O O O O O O O Hf Hf Hf Hf O O O O O O O Hf Hf Hf O O O O O Hf Hf O O O O Hf O Hf O O O Hf O Hf Hf O Hf O O Hf O O O O Hf Hf Hf O Hf O O O O O Hf O Hf O O O Pb Pb O Sc Pb O Sc Pb O O Pb O Pb O O O O", "tags": "11010011101110000100101101000010011000100000001101111100010111110011101111111111112121212122211211222122222122221212212212121221212111212111122211111111111111111", "positions_angstrom": [[1.009, 3.664, 17.146], [5.718, 7.478, 9.359], [6.332, 1.3, 5.029], [7.639, 4.136, 11.354], [5.314, 8.679, 8.237], [4.929, 1.329, 5.883], [4.445, 1.904, 11.819], [8.445, 3.264, 10.286], [4.774, 6.894, 16.645], [9.841, 3.925, 6.756], [6.264, 3.026, 13.276], [9.057, 0.632, 11.234], [1.418, 8.07, 10.73], [1.359, 10.039, 5.276], [8.41, 9.022, 7.224], [3.289, 8.158, 5.456], [5.456, 6.79, 6.253], [8.666, 4.007, 13.853], [3.045, 9.826, 7.469], [9.927, 9.384, 6.794], [4.417, 6.605, 9.859], [8.284, 3.799, 7.218], [2.2, 2.008, 10.624], [0.348, 5.859, 11.922], [10.483, 0.13, 5.921], [0.891, 7.441, 15.141], [7.74, 1.018, 5.804], [6.879, 6.454, 6.947], [4.402, 2.863, 5.963], [0.426, 1.409, 6.791], [1.664, 8.444, 16.194], [3.821, 6.833, 6.235], [3.861, 0.31, 5.193], [3.742, 3.886, 13.626], [8.799, 0.995, 12.774], [8.003, 7.577, 6.618], [0.567, 2.962, 7.183], [3.082, 6.84, 7.714], [0.655, 2.198, 10.206], [7.867, 2.301, 6.79], [8.279, 9.181, 8.816], [9.19, 0.723, 5.05], [6.716, 6.516, 8.566], [3.444, 5.372, 5.609], [4.472, 10.071, 8.242], [1.948, 3.514, 6.608], [0.011, 0.732, 10.512], [4.086, 0.131, 9.775], [2.856, 9.693, 5.839], [10.045, 4.029, 16.366], [8.104, 1.647, 10.303], [3.26, 5.814, 8.922], [6.775, 7.957, 10.542], [7.306, 4.257, 12.967], [8.104, 3.951, 8.81], [0.556, 2.949, 8.801], [3.469, 4.04, 6.558], [0.968, 8.398, 13.812], [7.447, 10.14, 6.586], [9.822, 7.104, 15.713], [4.673, 2.626, 13.284], [2.835, 10.354, 12.179], [0.652, 6.686, 10.585], [1.488, 5.952, 14.842], [3.98, 4.497, 8.064], [5.157, 0.792, 7.417], [1.804, 5.708, 9.681], [8.636, 9.518, 11.252], [3.371, 0.908, 11.081], [7.414, 4.981, 6.522], [8.384, 8.321, 10.159], [9.532, 7.164, 10.112], [7.712, 6.648, 19.726], [7.542, 8.948, 14.263], [7.807, 1.72, 19.84], [9.467, 5.664, 19.452], [6.207, 10.427, 16.819], [4.586, 2.435, 18.105], [3.181, 0.016, 16.606], [2.47, 7.85, 20.184], [6.773, 5.734, 13.284], [9.551, 2.761, 20.372], [2.478, 9.583, 23.962], [0.719, 2.338, 17.987], [2.476, 2.898, 22.436], [4.385, 1.443, 19.838], [5.975, 8.147, 22.442], [9.72, 9.193, 18.712], [4.226, 6.744, 21.956], [5.974, 2.743, 20.31], [9.478, 9.579, 23.967], [7.726, 9.266, 22.149], [2.475, 1.522, 23.909], [9.393, 7.982, 20.395], [1.104, 10.187, 18.93], [4.228, 0.233, 23.534], [9.641, 5.777, 17.319], [0.611, 1.54, 19.777], [2.476, 6.773, 23.912], [0.726, 9.266, 22.146], [0.729, 6.745, 21.955], [4.792, 5.289, 16.979], [0.726, 4.016, 22.144], [5.976, 2.899, 22.437], [7.727, 0.232, 23.535], [2.474, 4.331, 23.963], [7.725, 6.746, 21.956], [2.52, 2.174, 20.254], [4.225, 1.495, 21.953], [7.727, 5.482, 23.535], [0.729, 1.494, 21.951], [9.477, 2.898, 22.436], [6.074, 7.815, 16.771], [5.978, 4.327, 23.966], [5.875, 7.946, 20.239], [4.226, 5.482, 23.537], [7.728, 1.494, 21.952], [2.432, 9.082, 17.976], [0.727, 5.482, 23.534], [9.477, 6.769, 23.909], [4.833, 1.313, 16.396], [4.227, 4.017, 22.148], [6.125, 2.956, 16.151], [9.477, 8.148, 22.44], [5.915, 5.452, 19.565], [4.23, 9.269, 22.145], [9.476, 1.518, 23.905], [0.516, 7.586, 18.296], [2.478, 8.149, 22.439], [5.784, 9.161, 18.584], [0.727, 0.233, 23.532], [4.017, 7.579, 18.048], [4.137, 6.451, 19.919], [2.26, 3.536, 16.165], [5.976, 9.576, 23.971], [2.636, 5.255, 20.027], [9.477, 4.329, 23.964], [9.288, 9.863, 16.891], [6.153, 3.994, 17.962], [6.349, 0.273, 19.601], [0.938, 6.329, 19.855], [5.978, 1.517, 23.904], [7.727, 4.017, 22.146], [5.974, 6.768, 23.912], [0.414, 4.131, 13.256], [6.75, 10.462, 12.908], [9.301, 0.352, 19.724], [3.28, 4.993, 15.211], [8.356, 2.411, 15.752], [10.035, 3.222, 10.93], [7.686, 9.013, 16.199], [8.528, 7.104, 13.321], [7.813, 8.28, 18.437], [7.742, 2.753, 18.166], [2.84, 8.086, 12.338], [3.943, 6.939, 15.3], [1.729, 10.482, 14.732], [7.691, 5.512, 17.666], [0.997, 5.06, 18.025], [3.991, 10.094, 19.014], [4.504, 1.431, 14.411]]}, "structure_after_r2SCAN": {"cell_angstrom": [10.5, 10.5, 29.0], "elements": "Si Si O O O Si O Si Si O O Si O O Si O O O O O O Si O O Si Si Si Si O O O Si O O O O Si O Si O O O O O Si O O O Si O O Si O Si O O Si O O O Si O Si O O O O O Si O Si O Hf O Hf O O O O O O O O O Hf Hf Hf Hf O O O O O O O Hf Hf Hf O O O O O Hf Hf O O O O Hf O Hf O O O Hf O Hf Hf O Hf O O Hf O O O O Hf Hf Hf O Hf O O O O O Hf O Hf O O O Pb Pb O Sc Pb O Sc Pb O O Pb O Pb O O O O", "tags": "11010011101110000100101101000010011000100000001101111100010111110011101111111111112121212122211211222122222122221212212212121221212111212111122211111111111111111", "positions_angstrom": [[1.437, 3.782, 16.931], [5.734, 7.485, 9.365], [6.332, 1.3, 5.029], [7.791, 4.322, 11.317], [5.314, 8.679, 8.237], [4.929, 1.329, 5.883], [4.585, 1.985, 11.67], [8.517, 3.338, 10.292], [5.188, 7.006, 16.444], [9.841, 3.925, 6.756], [6.448, 3.101, 13.119], [9.072, 0.692, 11.27], [1.482, 8.141, 10.635], [1.359, 10.039, 5.276], [8.41, 9.022, 7.224], [3.289, 8.158, 5.456], [5.456, 6.79, 6.253], [8.886, 4.021, 13.757], [3.045, 9.826, 7.469], [9.927, 9.384, 6.794], [4.437, 6.6, 9.854], [8.284, 3.799, 7.218], [2.259, 2.074, 10.592], [0.469, 5.955, 11.928], [10.483, 0.13, 5.921], [1.189, 7.591, 14.998], [7.74, 1.018, 5.804], [6.879, 6.454, 6.947], [4.402, 2.863, 5.963], [0.426, 1.409, 6.791], [2.026, 8.596, 16.003], [3.821, 6.833, 6.235], [3.861, 0.31, 5.193], [3.956, 4.019, 13.392], [8.756, 1.022, 12.802], [8.003, 7.577, 6.618], [0.567, 2.962, 7.183], [3.082, 6.84, 7.714], [0.699, 2.237, 10.221], [7.867, 2.301, 6.79], [8.279, 9.181, 8.816], [9.19, 0.723, 5.05], [6.716, 6.516, 8.566], [3.444, 5.372, 5.609], [4.472, 10.071, 8.242], [1.948, 3.514, 6.608], [0.05, 0.79, 10.595], [4.105, 0.14, 9.758], [2.856, 9.693, 5.839], [10.484, 4.123, 16.126], [8.155, 1.729, 10.334], [3.28, 5.819, 8.921], [6.797, 7.969, 10.541], [7.494, 4.335, 12.939], [8.104, 3.951, 8.81], [0.556, 2.949, 8.801], [3.469, 4.04, 6.558], [1.147, 8.549, 13.681], [7.447, 10.14, 6.586], [10.138, 7.241, 15.586], [4.865, 2.731, 13.107], [2.927, 10.488, 12.175], [0.72, 6.752, 10.559], [1.815, 6.118, 14.705], [3.98, 4.497, 8.064], [5.157, 0.792, 7.417], [1.816, 5.726, 9.666], [8.645, 9.579, 11.229], [3.45, 0.994, 11.036], [7.414, 4.981, 6.522], [8.404, 8.353, 10.17], [9.572, 7.212, 10.139], [8.134, 6.775, 19.511], [7.814, 8.97, 14.148], [8.258, 1.855, 19.622], [9.891, 5.798, 19.232], [6.609, 10.547, 16.603], [4.988, 2.54, 17.907], [3.56, 0.117, 16.474], [2.923, 7.972, 19.974], [6.98, 5.785, 13.379], [10.005, 2.888, 20.148], [2.938, 9.697, 23.743], [1.171, 2.442, 17.764], [2.936, 3.013, 22.218], [4.829, 1.547, 19.633], [6.436, 8.262, 22.223], [10.167, 9.324, 18.51], [4.687, 6.858, 21.737], [6.42, 2.862, 20.089], [9.938, 9.693, 23.748], [8.186, 9.38, 21.93], [2.936, 1.637, 23.69], [9.852, 8.1, 20.176], [1.547, 10.308, 18.758], [4.689, 0.348, 23.315], [10.033, 5.837, 17.116], [1.066, 1.662, 19.56], [2.937, 6.887, 23.693], [1.187, 9.38, 21.927], [1.19, 6.86, 21.736], [5.213, 5.397, 16.748], [1.186, 4.13, 21.925], [6.437, 3.014, 22.218], [8.188, 0.346, 23.316], [2.934, 4.445, 23.744], [8.185, 6.86, 21.737], [2.972, 2.3, 20.046], [4.686, 1.609, 21.734], [8.187, 5.597, 23.316], [1.189, 1.608, 21.732], [9.937, 3.013, 22.217], [6.487, 7.924, 16.613], [6.438, 4.442, 23.747], [6.334, 8.063, 20.025], [4.686, 5.597, 23.318], [8.188, 1.609, 21.733], [2.845, 9.15, 17.833], [1.188, 5.596, 23.315], [9.937, 6.884, 23.69], [5.193, 1.412, 16.21], [4.687, 4.131, 21.93], [6.52, 3.031, 15.942], [9.937, 8.263, 22.222], [6.348, 5.562, 19.356], [4.69, 9.383, 21.926], [9.937, 1.633, 23.686], [1.009, 7.727, 18.108], [2.938, 8.263, 22.22], [6.21, 9.298, 18.383], [1.188, 0.348, 23.314], [4.418, 7.655, 17.844], [4.58, 6.556, 19.71], [2.702, 3.687, 15.966], [6.436, 9.691, 23.752], [3.075, 5.379, 19.82], [9.938, 4.443, 23.745], [9.763, 9.976, 16.671], [6.567, 4.086, 17.744], [6.802, 0.4, 19.372], [1.372, 6.448, 19.648], [6.438, 1.631, 23.685], [8.188, 4.131, 21.928], [6.434, 6.882, 23.693], [0.652, 4.204, 13.201], [6.758, 10.378, 12.891], [9.737, 0.486, 19.494], [3.639, 5.174, 14.981], [8.715, 2.403, 15.544], [10.109, 3.29, 10.935], [8.125, 9.108, 16.048], [8.75, 7.127, 13.235], [8.269, 8.404, 18.221], [8.17, 2.877, 17.943], [2.94, 8.236, 12.221], [4.338, 7.099, 15.115], [1.929, 10.624, 14.75], [8.099, 5.599, 17.45], [1.402, 5.157, 17.835], [4.426, 10.183, 18.854], [4.727, 1.561, 14.261]]}, "run_times": ["melt and quench of 2 cells with the learned potential PET-MAD, 64 runs (161 atoms): 2,574 to 8,389 s each on 4 vCPUs (AMD EPYC, Intel Xeon).", "r²SCAN relaxation, 128 runs (161 atoms): 114 to 1,259 s each on 16 vCPUs (AMD EPYC, Intel Xeon).", "HSE06 single point, 4 runs (161 atoms): 429 to 962 s each on 16 vCPUs (AMD EPYC, Intel Xeon)."]}